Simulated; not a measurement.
{"formula": "CrRh4", "space_group": "I4/mmm", "property": "optical response and colour of a metal", "method": {"name": "r²SCAN", "program": "dft", "known_error": "In our tests on 21 metals, its reflectance near 633 nm missed the measured one by 4 percentage points in the median, but by 19 to 28 in copper, TiN and AuAl₂, and in an earlier test by 38 in VN."}, "notes": ["The spectrum is that of independent particles, without local fields or spin–orbit coupling. The free electrons' damping isn't calculated, but taken as 0.1 eV. The transitions between bands are smeared by 0.1 eV, and their lifetimes, which would smooth peaks and dips, are left out.", "A reflectance is a flat surface's at normal incidence, and the colour is that of its mirror reflection in daylight. They and ε are means over polarisations. The film is free-standing and has that mean ε, and the sunlight is AM1.5G. The sphere is far smaller than the wavelength, and a value for a range is a mean over photon energy. The dip is the lowest clear local minimum from 390 to 750 nm, and its place is only rough.", "These are the figures of the magnetic order that is given, and can change much with that order. The plasma energy and colour can be far off if the moments are false.", "The lowest plasmon is taken as the first energy at which ε₁ rises through zero with an ε₂ under 2, or under 5 if that zero is sharp. The strongest peak of energy loss can lie far higher. Over 8 eV ε₁ often grazes zero, so the plasmon can be many eV wide, and another zero could have counted. Its energy hasn't been tested against measurement.", "The remaining notes are on the crystal's structure and ground state.", "Another structure of this formula, one from Alexandria in space group I4/m, lies 9 meV per atom below the crystal.", "r²SCAN puts the magnetic metals Cr, Fe and Co too low in energy beside many of their compounds, so one that has been made can seem unstable, most of all where that element is among its competing phases.", "r²SCAN can give a metal moments that are too large, or that the real one lacks, and can choose the wrong order."], "structure": {"cell": {"a": 2.682, "c": 18.898}, "sites": [["Cr", "2a", 0, 0, 0], ["Rh", "4e", 0, 0, 0.2005], ["Rh", "4e", 0, 0, 0.4023]], "relaxed_in": "r²SCAN", "starting_structure": "a calculated one from the Alexandria database"}, "values": {"unscreened_plasma_energy_of_free_electrons_eV": 5.36, "least_unscreened_plasma_energy_over_polarisations_eV": 3.28, "polarisation_of_plasmon_and_onset": "across c", "lowest_plasmon_eV": 9.23, "interband_onset_eV": null, "reflectance_percent": {"450 nm": 70, "550 nm": 75, "633 nm": 78, "650 nm": 78}, "permittivity_at_633_nm": {"ε1": -28, "ε2": 34}, "dip_in_reflectance": {"wavelength_nm": 440, "reflectance_percent": 70}, "interband_ε2": {"0.5 eV": 212, "0.75 eV": 124, "1 eV": 87, "1.25 eV": 69, "1.5 eV": 54, "2 eV": 32, "3 eV": 21, "5 eV": 4.6}, "plasmonic_quality_−ε1/ε2_at_633_nm": 0.84, "colour_CIELAB": {"L*": 89, "a*": 0, "b*": 4, "C*": 4}, "sunlight_absorbed_by_an_opaque_piece_percent": 22, "daylight_through_a_10_nm_film_percent": 11, "width_of_hyperbolic_range_eV": 0.0, "absorption_of_a_small_sphere_in_water_um2_per_um3": {"400 to 700 nm": 7.8, "700 to 1350 nm": 1.8}, "mean_interband_ε2_from_800_to_2500_nm": 99}, "ground_state": {"method": "r²SCAN", "program": "dft", "energy_above_hull_meV_per_atom": 45, "magnetic_order": "antiferromagnetic"}, "notes_on_the_results": {"notes": ["The free electrons' plasma energy is 5.36 eV (6.1 across c and 3.3 along c). The plasmon is given for light polarised across c, where the crystal conducts best. With the transitions between bands, the lowest plasmon lies at 9.23 eV, where that polarisation's ε₁ rises through zero and ε₂, with the free electrons' part, is 1.2.", "For light polarised across c, the ε₂ of the transitions between bands is already over 1 at 0.3 eV, the lowest energy that is looked at, so no onset is given. A clear window, in which it stays under 1 just above the plasmon, is looked for only where the plasmon lies under 5 eV.", "At 633 nm, depending on the polarisation, it reflects 79% across c and 76% along c, a contrast of 3 points.", "The absorption of a small sphere of it in water has no strong, clear peak between 0.5 and 5 eV, but rises to 79 μm² per μm³ by 5 eV. The sphere's plasmon needs ε₁ near −3.5 and a small ε₂."]}, "run_times": {"this_property": ["r²SCAN single point with independent-particle optics (10 atoms, 640 k-points, 320-point k-mesh for the optics, 178 bands, k·p interpolation between the k-points, spin-polarised): 2.4 min on 16 vCPUs (Intel Xeon)."]}}